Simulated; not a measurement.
{"formula": "TaNi4Pt", "space_group": "F-43m", "property": "optical response and colour of a metal", "method": {"name": "r²SCAN", "program": "dft", "known_error": "In our tests on 21 metals, its reflectance near 633 nm missed the measured one by 4 percentage points in the median, but by 19 to 28 in copper, TiN and AuAl₂, and in an earlier test by 38 in VN."}, "notes": ["The spectrum is that of independent particles, without local fields or spin–orbit coupling. The free electrons' damping isn't calculated, but taken as 0.1 eV. The transitions between bands are smeared by 0.1 eV, and their lifetimes, which would smooth peaks and dips, are left out.", "A reflectance is a flat surface's at normal incidence, and the colour is that of its mirror reflection in daylight. They and ε are means over polarisations. The film is free-standing and has that mean ε, and the sunlight is AM1.5G. The sphere is far smaller than the wavelength, and a value for a range is a mean over photon energy. The dip is the lowest clear local minimum from 390 to 750 nm, and its place is only rough.", "These are the figures of the magnetic order that is given, and can change much with that order. The plasma energy and colour can be far off if the moments are false.", "The lowest plasmon is taken as the first energy at which ε₁ rises through zero with an ε₂ under 2, or under 5 if that zero is sharp. The strongest peak of energy loss can lie far higher. Over 8 eV ε₁ often grazes zero, so the plasmon can be many eV wide, and another zero could have counted. Its energy hasn't been tested against measurement."], "caution": "The crystal's structure or ground state is in some doubt; see the notes after the results.", "structure": {"cell": {"a": 6.621}, "sites": [["Ta", "4a", 0, 0, 0], ["Ni", "16e", 0.6248, 0.6248, 0.6248], ["Pt", "4c", 0.25, 0.25, 0.25]], "relaxed_in": "r²SCAN", "starting_structure": "a calculated one from the Alexandria database"}, "values": {"unscreened_plasma_energy_of_free_electrons_eV": 3.27, "lowest_plasmon_eV": 17.33, "interband_onset_eV": null, "reflectance_percent": {"450 nm": 56, "550 nm": 57, "633 nm": 61, "650 nm": 62}, "permittivity_at_633_nm": {"ε1": -4.5, "ε2": 26}, "dip_in_reflectance": {"wavelength_nm": 510, "reflectance_percent": 53}, "interband_ε2": {"0.5 eV": 72, "0.75 eV": 100, "1 eV": 71, "1.25 eV": 47, "1.5 eV": 36, "2 eV": 25, "3 eV": 22, "5 eV": 7.9}, "plasmonic_quality_−ε1/ε2_at_633_nm": 0.18, "colour_CIELAB": {"L*": 80, "a*": 4, "b*": 1, "C*": 4}, "sunlight_absorbed_by_an_opaque_piece_percent": 36, "daylight_through_a_10_nm_film_percent": 20, "absorption_of_a_small_sphere_in_water_um2_per_um3": {"400 to 700 nm": 11, "700 to 1350 nm": 3.4}, "mean_interband_ε2_from_800_to_2500_nm": 67}, "ground_state": {"method": "r²SCAN", "program": "dft", "energy_above_hull_meV_per_atom": 0, "magnetic_order": "ferromagnetic", "kind_of_order_is_decided_in_this_method": false}, "notes_on_the_results": {"notes": ["The mean ε₁ first rises through zero at 0.33 eV, but with an ε₂ of 95 that is too damped to count as a plasmon. The lowest zero that is sharp, or has little loss, is the plasmon at 17.33 eV.", "Up to 8 eV, the mean ε₂ of the transitions between bands has local peaks of 101 at 0.8 eV and 25 at 2.8 eV. It is already over 1 at 0.3 eV, the lowest energy that is looked at, so no onset is given. A clear window, in which it stays under 1 just above the plasmon, is looked for only where the plasmon lies under 5 eV.", "Between 0.5 and 5 eV, a small sphere of it in water absorbs with its most prominent peak at 4.34 eV, where its cross-section for each volume is 46 μm² per μm³ and ε is −3.5 + 10i. By 5 eV that cross-section has risen further, to 65. The sphere's plasmon needs ε₁ near −3.5 and a small ε₂.", "The remaining notes are on the crystal's structure and ground state.", "The magnetic order is undecided, since the lowest states are too close to rank with confidence. DFT often gives a metal weak moments that the real one lacks, so this one's may not be real."]}, "run_times": {"this_property": ["r²SCAN single point with independent-particle optics (6 atoms, 12×12×12 k-mesh, 107 bands, k·p interpolation between the k-points, spin-polarised): 1.7 min on 4 vCPUs (AMD EPYC)."]}}